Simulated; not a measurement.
{"formula": "CsNa2Si17", "space_group": "Fd-3m", "property": "surface energy and work function", "of": {"face": "(1 0 0)", "terminations": ["2 Na, with 2 Si at 0.49 Å beneath it as cut", "2 Si, with 4 Si at 0.52 Å beneath it as cut"]}, "method": {"name": "r²SCAN on a slab", "program": "dft", "known_error": "In our r²SCAN tests, work functions were 0.2 eV too low on average and up to 0.7 (37 faces of 16 crystals), and five elements' mean surface energies within 21% of measurement; compounds' are untested."}, "notes": ["The surface stress is rough: in our test on one face of a metal, it went from 0.8 to 1.9 N/m with the mesh and the thickness.", "The slab's two sides differ, so its energy and stress are their means, and any pair of numbers is in the order of the terminations.", "The slab is bare and stoichiometric. A learned potential (PET-OMat) chose its cut and starting positions, from which r²SCAN relaxed it, with its middle held. A reconstruction may have been missed, and no other thickness was tried."], "caution": "Some of these results are doubtful; see the notes after them.", "structure": {"origin_choice": 2, "cell": {"a": 14.773}, "sites": [["Cs", "8a", 0.125, 0.125, 0.125], ["Na", "16d", 0.5, 0.5, 0.5], ["Si", "8b", 0.375, 0.375, 0.375], ["Si", "32e", 0.2828, 0.2828, 0.2828], ["Si", "96g", 0.0677, 0.0677, 0.87]], "relaxed_in": "r²SCAN", "starting_structure": "a measured one from the Crystallography Open Database", "slab": {"atoms": 80, "thickness_A": 14.8, "surface_cell": {"a": 10.45, "b": 10.45, "gamma": 90.0}}}, "values": {"mean_surface_energy_J_per_m2": 0.87, "work_function_eV": [3.13, 3.81], "mean_tensile_surface_stress_averaged_over_directions_N_per_m": -0.2, "outer_atoms_move_out_from_slab_middle_A": [{"Na": -0.09}, {"Si": -0.46}]}, "ground_state": {"method": "r²SCAN", "program": "dft", "energy_above_hull_meV_per_atom": 0, "magnetic_order": "none"}, "notes_on_the_results": {"notes": ["Relaxing moves Cs atoms by up to 1.5 Å, so the values are of a face that has rearranged, and may no longer end as it was cut.", "The cut breaks 18.3 Na–Si (3.20 to 3.38 Å), 14.7 Cs–Si (3.95 to 4.04 Å) and 7.3 Si–Si (2.37 to 2.39 Å) bonds per nm², for the two new faces together.", "Another cut of this face gives 0.87 J/m².", "The remaining notes are on the crystal's structure and ground state.", "The ground state's Fermi level lies about 0.9 eV above a gap of about 1.0 eV, with 6 electrons between them for every 40 atoms."]}, "run_times": {"this_property": ["The learned potential PET-OMat, first guess at the structure, which DFT may not use (40 atoms): 10 s on 4 vCPUs (AMD EPYC).", "The learned potential PET-OMat, screening and relaxations of candidate slabs, 4 runs: from 2.2 min (at most 112 atoms, 1 face) to 8.2 min (at most 200 atoms, 4 faces) on 16 vCPUs, summing to 15 min.", "r²SCAN relaxation in a fixed cell, 5 runs (80 atoms, cell with vacuum): from 53 s (16 k-points, 5 steps) to 2.0 min (16 k-points, 9 steps) on 16 vCPUs (AMD EPYC), summing to 8.7 min.", "r²SCAN single point, 8 runs: from 55 s (80 atoms, 36 k-points, cell with vacuum) to 1.7 min (80 atoms, 24 k-points, cell with vacuum) on 16 vCPUs (AMD EPYC), summing to 11 min.", "Together these used 9.3 vCPU-hours.", "These runs were for 5 cuts of its faces together."]}}